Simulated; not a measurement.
{"formula": "CsSnCl3", "space_group": "Pm-3m", "property": "relaxed structure and ground state", "method": {"name": "PBEsol", "program": "dft", "in_general": "The crystal is relaxed with density functional theory in a plane-wave PAW code, using PBEsol, a GGA functional, with spin. DFT starts from a learned potential's guess (PET-MAD or PET-OMat) where that lies near the starting structure, and from the starting structure too where the guess goes far. A few collinear magnetic orders are tried wherever a moment survives, and the relaxation keeps the starting symmetry unless such an order lowers it. All this is at 0 K, for perfectly ordered crystals, without zero-point energy, spin–orbit coupling, a Hubbard U or long-range dispersion forces."}, "values": {"volume_Å3_per_atom": 33.51, "density_g_per_cm3": 3.55, "formation_energy_eV_per_atom": -1.494, "band_gap_eV": 0.55, "least_direct_gap_eV": 0.55, "magnetic_order": "none"}, "structure": {"cell": {"a": 5.513}, "sites": [["Cs", "1a", 0, 0, 0], ["Sn", "1b", 0.5, 0.5, 0.5], ["Cl", "3c", 0, 0.5, 0.5]], "relaxed_in": "PBEsol", "starting_structure": "a calculated one from the Materials Project", "before_relaxation": {"space_group": "Pm-3m", "cell": {"a": 5.565}, "sites": [["Cs", "1a", 0, 0, 0], ["Sn", "1b", 0.5, 0.5, 0.5], ["Cl", "3c", 0, 0.5, 0.5]]}}, "notes_on_the_results": {"notes": ["Relaxed CsSnCl₃: space group Pm-3m, 5 atoms in the primitive cell, 33.51 Å³ per atom, 3.55 g/cm³", "Neighbours: Cs has 12 Cl at 3.90 Å [CsCl₁₂ cuboctahedron]. Sn has 6 Cl at 2.76 Å [SnCl₆ octahedron]. Cl has 2 Sn at 2.76 Å (180° apart) and 4 Cs at 3.90 Å.", "Formation energy: −1.494 eV per atom, from bcc Cs (space group Im-3m), white Sn (space group I4_1/amd; PBEsol puts this form 26 meV per atom lower than grey Sn) and Cl₂ molecules.", "Magnetism: no moments survive from a start with parallel spins.", "Band gap (PBEsol): 0.55 eV, direct, at R."]}, "run_times": {"this_calculation": ["PBEsol single point, 2 runs (5 atoms): 5 s (54 k-points, spin-polarised) and 8 s (256 k-points) on 4 vCPUs (Intel Xeon).", "PBEsol relaxation (5 atoms, 108 k-points, 5 steps): 7 s on 4 vCPUs (Intel Xeon).", "PBEsol single point with band energies, 2 runs (5 atoms, 128 k-points): 8 s (bands at 2 k-points) and 10 s (bands at 48 k-points) on 4 vCPUs (Intel Xeon).", "Together these used 2.5 vCPU-minutes."]}}